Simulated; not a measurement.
{"fragment": "H2", "formula": "H2", "covered_by": "H*, 32 in the cell, or 21.9 a nm²", "face": "θ-CuAl₂(001)", "about": "Part of a network of reactions for the thermal atomic layer deposition of CuAl2 on itself. The slab was cut from the crystal at rev-vdW-DF2's lattice (a = 6.044, c = 4.870 Å), and is 7.1 Å thick, with its lowest 55% of atoms held and Al outermost. In rev-vdW-DF2 it had the lowest surface energy of 29 endings of 9 low-index faces that aren't polar, each in its smallest cell, at chemical potentials midway between those of the film's equilibria with its two neighbouring solids. In rev-vdW-DF2's tests of this slab with Cl, CO and an adatom, a finer k-mesh than the energies' moved an energy of adsorption by up to 0.07 eV (5.8%), a wider cell (where the site was the same) by 0.02 eV (1.8%), and more held layers by 0.10 eV (8.0%), where the percentages are of those energies' mean size. The film is taken to be this form of the crystal, though it may grow in another, or be amorphous.", "method": "Plane-wave PAW DFT in our DFT code. rev-vdW-DF2 made the structures and vibrations, from starts that learned potentials proposed, and r²SCAN+rVV10, optB88-vdW and RPBE are single points on those structures. optB88-vdW is close kin to rev-vdW-DF2, so their agreement shows little. RPBE has no dispersion, so it binds large fragments too weakly, to the slab and to each other. A star marks what is adsorbed. Energies are electronic, with no zero-point energy unless they say so. PET-MAD ran with D3 dispersion. The slab is Al64Cu24, with its lowest 48 atoms held, in a cell of 1.46 nm² by 25 Å, with a dipole correction. Its k-mesh is 3×3 for structures and 3×3 for energies, which are extrapolated from a Gaussian smearing of 0.2 eV. Each energy had a search for lower electronic states. rev-vdW-DF2's also tested for a magnet, and the other methods have spin only where it found one. In a bond or a structure the slab's atoms are marked (s) and the layer's (l), and z is from the slab's highest atom under the layer alone. Atoms count as bonded within 1.22 times the sum of their covalent radii plus 0.1 Å, and hollows of different stacking aren't told apart. Wavenumbers are with the slab held still, so by the reduced mass the stretch of a bond to one of its atoms is too low, by up to about half where that atom is much the lighter. The layer is held still too, so the stretch of a heavy atom's bond to one of its light atoms can be several times too low. The layer's copies are spectators, and whatever the equation names is added to them. Every structure has that same count, which stay whole on the slab but are arranged anew, and its energy is taken against the layer alone, as its own search arranged it, which needn't be the lowest way. What is added can squeeze the spectators into the rest of a small cell, which can cost more than on a wide face at this coverage. Only a metal atom that is added, bare or in a complex, may bond to spectators, and not if one of its ligands is their like. Any other bond to one counts as another species, and so as another step. Whether such a layer would form, or last at a process's temperature, isn't tested here.", "the_layer_alone_in_rev-vdW-DF2": {"copies_by_their_bonds": {"H to 1 Al": 16, "H to 2 Al": 16}, "copies_under_a_slab_atom": 8}, "known_errors": ["Against 9 binding energies of H, O and small molecules on Ru, Rh and Ir, derived from measurements, the mean absolute error was 0.33 eV (29% of the mean size) in rev-vdW-DF2, 0.49 (43%) in r²SCAN+rVV10, 0.33 (29%) in optB88-vdW and 0.29 (25%) in RPBE. In rev-vdW-DF2, all of them were too strong. RPBE's error is mostly that of NH₃ and two alkanes, which it binds too weakly or not at all. In rev-vdW-DF2, 7 differences between them of over 0.2 eV (0.61 on average) were 25% off, and 100% had the right sign. So rev-vdW-DF2 missed our pass mark (0.2 eV and 25%, with differences under 50% off and 85% right in sign). Trends between faces are barely tested. No measured case had a halogen, a precursor or a large ligand, or was on Mo or a compound.", "That check is of clean faces. Among spectators only two values were checked, water's binding among O on Ru and CO's barrier to burning among O on Rh (with 0.44 of a layer, against the measured 0.5), and the mean absolute error was 0.18 eV (20% of the mean size) in rev-vdW-DF2, 0.33 (37%) in r²SCAN+rVV10, 0.18 (21%) in optB88-vdW and 0.27 (30%) in RPBE. These are too few for a pass.", "A lower arrangement may exist. A fragment that is no step's reactant has seldom had such a start.", "Of 161 random states and tops on covered faces, a search twice as long from another seed found one lower by over 0.1 eV for 29 (18%), by 1.12 eV at most, and only a higher one for 25. It found one for 1 of the 2 that had none.", "In 14 random cases with no spin in the narrower cells, VASP's r²SCAN+rVV10 gave the saddles' heights over their two ends within 0.008 eV of this program's on average (1.0% of their mean size), and 0.04 eV at worst."], "search": "The learned potential PET-MAD relaxed 112 starts, and then 64 changes to the lowest. The starts brought the free molecule down onto the layer or into a hole in it, or took its poses from the clean face, so a lower form may lie behind a barrier. Some were set aside, as it left the surface (21 starts); one of the slab's atoms left its site (5 starts); two spectators came within bonding distance (1 start). Another learned potential relaxed the lowest again. DFT relaxed 3 of the proposed structures.", "reaction": "H2(g) → H2*", "its_energy_eV": {"covered": {"rev-vdW-DF2": -0.04, "r²SCAN+rVV10": -0.03, "optB88-vdW": -0.06, "RPBE": 0.01, "range": "0.07 eV, of values near zero (0.03 eV without RPBE)", "signs": "too near zero to tell"}, "clean": {"rev-vdW-DF2": -0.05, "r²SCAN+rVV10": -0.05, "optB88-vdW": -0.06, "RPBE": 0.01}}, "rise_from_the_clean_face_eV": {"rev-vdW-DF2": 0.01, "r²SCAN+rVV10": 0.02, "optB88-vdW": 0.01, "RPBE": 0.0, "range": "0.02 eV, of values near zero (0.01 eV without RPBE)", "signs": "too near zero to tell"}, "in_rev-vdW-DF2": {"bonded": "it lies clear of the slab", "bonded_on_the_clean_face": "no bond to the slab", "bonds_to_the_slab_Å": "none, and the nearest contact is 4.19 Å", "own_bonds_Å": {"H1–H2": 0.75}, "bader_charge_e": -0.0, "bader_charges_e": {"H1": -0.0, "H2": -0.0}, "work_function_eV": {"the_layer_alone": 5.85, "with_it": 5.85}, "wavenumbers_cm-1": "99i 73i 77 112 136 4289", "to_the_nearest_spectators_Å": ["H1–H(l) 2.81", "H2–H(l) 2.89", "H1–H(l) 3.24"], "structure_Å": "H1 0.00 0.00 3.80; H2 -0.54 -0.52 3.83; H(l) 1.14 1.15 1.50; H(l) -1.74 -1.73 1.50; H(l) 1.29 -1.88 1.50"}, "doubts": ["Some of these results are doubtful; see the notes after them."], "notes_on_the_results": {"doubts": ["H2* has an imaginary mode, of 99i cm⁻¹, so a lower structure may lie near."]}, "run_times": ["a search for a fragment's layers with the learned potential PET-MAD (123 atoms): 1,637 s on 16 vCPUs (AMD EPYC).", "anneals by molecular dynamics, and relaxations with a learned potential, and not DFT (120 atoms): 148 s on one shared H100.", "relaxations with a learned potential, and not DFT, 2 runs (120 to 122 atoms): 1 s each on one shared H100.", "rev-vdW-DF2 relaxation of a slab in our DFT code, 8 runs (120 to 122 atoms): 64 to 838 s each on 16 vCPUs (AMD EPYC, Intel Xeon).", "rev-vdW-DF2 single point on a slab in our DFT code, with a search for lower electronic states, 4 runs (120 to 122 atoms): 49 to 281 s each on 16 vCPUs (AMD EPYC).", "a search for a fragment's poses with the learned potential PET-MAD (90 atoms): 139 s on 16 vCPUs (AMD EPYC).", "a search for a fragment's poses among spectators with the learned potential PET-MAD (122 atoms): 884 s on 16 vCPUs (Intel Xeon).", "r²SCAN+rVV10 single point on a slab in our DFT code, with a search for lower electronic states, 2 runs (120 to 122 atoms): 149 to 389 s each on 16 vCPUs (AMD EPYC, Intel Xeon).", "optB88-vdW single point on a slab in our DFT code, with a search for lower electronic states, 2 runs (120 to 122 atoms): 40 to 147 s each on 16 vCPUs (AMD EPYC, Intel Xeon).", "RPBE single point on a slab in our DFT code, with a search for lower electronic states, 2 runs (120 to 122 atoms): 30 to 70 s each on 16 vCPUs (AMD EPYC, Intel Xeon).", "rev-vdW-DF2 force constants of an adsorbate by finite differences in our DFT code (122 atoms): 266 s on 16 vCPUs (AMD EPYC)."]}